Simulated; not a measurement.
{"material": "amorphous W₅₇Si₃₁Nb₁₂", "nominal_atomic_percent": {"Nb": 12.0, "Si": 31.0, "W": 57.0}, "how_its_cells_were_made": "The learned potential PET-MAD-S 1.6 cooled 6 melts of about 100 atoms (starting temperature 3000 to 3500 K) at 33 to 38 K/ps, with its pressure corrected to DFT's, to 45% of their starting temperature, and then to 300 K in a few ps. VASP, in r²SCAN at one k-point, without spin, then relaxed each glass's atoms and volume at 0 K. So fast a quench leaves more disorder than a real glass has, and the composition may really crystallise or unmix.", "cell": "Number 6 of 6. One cell's values scatter about the glass's.", "atoms_in_the_cell": {"Nb": 12, "Si": 31, "W": 57}, "structure": {"method": "A learned potential's quench, relaxed in r²SCAN by VASP.", "cubic_cell_side_angstrom": 11.553, "positions_angstrom": {"Nb": [[7.07, 2.97, 4.51], [1.21, 10.45, 0.32], [10.51, 8.96, 11.33], [2.71, 2.08, 2.87], [6.14, 3.31, 11.2], [3.61, 10.64, 2.43], [4.95, 9.97, 5.46], [2.74, 3.66, 0.43], [5.76, 8.77, 0.55], [2.12, 1.23, 7.52], [3.51, 3.05, 5.21], [1.64, 6.39, 1.44]], "Si": [[4.93, 1.01, 3.82], [3.43, 5.08, 6.74], [7.46, 2.75, 1.94], [2.3, 5.72, 10.44], [7.1, 0.37, 4.84], [5.96, 6.56, 2.46], [4.08, 2.77, 7.93], [1.01, 11.5, 2.76], [10.07, 8.38, 3.36], [3.25, 4.88, 2.92], [9.18, 2.82, 9.64], [10.63, 0.13, 11.13], [6.49, 1.81, 8.92], [3.08, 8.53, 0.77], [4.09, 7.49, 10.01], [0.85, 3.38, 6.25], [2.54, 1.0, 0.63], [0.3, 11.36, 6.53], [0.29, 5.88, 8.78], [5.87, 9.32, 3.1], [8.21, 10.34, 0.13], [2.5, 9.41, 4.52], [0.17, 6.82, 11.01], [8.43, 6.67, 8.02], [8.23, 7.89, 11.27], [6.33, 9.72, 9.48], [9.67, 9.67, 6.68], [2.36, 11.03, 9.41], [1.81, 6.64, 4.06], [5.84, 3.88, 6.81], [0.01, 4.46, 1.28]], "W": [[0.32, 1.6, 4.66], [5.39, 1.39, 6.35], [10.05, 4.62, 7.72], [4.03, 10.67, 11.2], [7.27, 8.53, 6.97], [10.88, 10.53, 4.42], [4.47, 4.79, 9.41], [2.7, 0.27, 5.05], [5.54, 6.4, 7.38], [9.09, 1.1, 3.41], [1.05, 1.57, 10.23], [9.94, 6.55, 1.26], [6.52, 7.22, 9.72], [7.33, 4.56, 9.03], [9.16, 3.99, 0.26], [9.96, 3.76, 5.32], [5.4, 3.98, 2.31], [6.35, 0.23, 10.82], [3.86, 7.74, 3.07], [9.54, 6.13, 10.07], [11.47, 10.77, 8.97], [4.95, 1.39, 1.21], [7.22, 11.12, 7.34], [0.97, 4.07, 3.62], [0.39, 8.34, 5.53], [8.0, 8.36, 2.09], [9.01, 0.38, 9.14], [2.17, 9.73, 7.14], [11.46, 3.89, 10.32], [4.59, 11.48, 8.36], [10.02, 10.67, 1.9], [9.81, 3.52, 2.76], [0.91, 8.81, 2.65], [5.14, 5.33, 4.75], [1.76, 8.62, 10.0], [8.1, 2.58, 7.25], [2.48, 6.86, 8.15], [8.71, 1.33, 0.37], [10.94, 6.09, 3.63], [7.73, 5.29, 6.07], [9.56, 7.0, 5.68], [8.07, 5.47, 3.35], [0.68, 5.81, 6.19], [10.92, 2.0, 7.88], [6.92, 11.38, 2.23], [8.22, 9.78, 4.47], [9.44, 0.66, 6.0], [4.61, 8.87, 7.93], [11.54, 1.87, 1.26], [3.78, 1.87, 10.15], [4.43, 6.03, 0.53], [8.88, 9.06, 9.08], [6.58, 7.53, 4.68], [7.13, 5.75, 0.41], [3.48, 7.43, 5.75], [1.87, 3.92, 8.55], [11.18, 8.16, 8.15]]}}, "density": {"method": "The volume that VASP's r²SCAN gave after the learned potential's quench.", "known_error": "Against 31 measured amorphous metals it was 3% high on average, and its root-mean-square error in a change was 9%.", "g_per_cm3": 13.4}, "resistivity": {"method": "Calculated by the Kubo–Greenwood formula, in r²SCAN without spin, by our plane-wave PAW DFT code, at 500 eV on a shifted 3×3×3 mesh. The formula's delta function is broadened to a half-width of 0.1 eV at 1/e of its height. The conductivity is averaged over the axes. The structure is VASP's relaxed one, with no thermal motion, so the temperature enters only by the Fermi function. Spin–orbit coupling, localisation beyond the cell, and a real sample's impurities, voids and surfaces are left out.", "known_error": "It narrowly missed our bar on 93 measured amorphous metals with under 40% of Mn, Fe and Co. It was about 10% low on average, and the root-mean-square error of the logarithm was 26% (32% among films), against 53% for one constant. By a split made afterwards, the 71 that are based on transition metals give 21% against 28%, with 83% of clearly different pairs in the right order, where our bar is 85%. All ten that measure over 300 µΩ cm came out at 0.4 to 0.7 of that. Only one of the 93 held nitrogen, and none was a boride or phosphide of an early transition metal.", "at_300_k_microohm_cm": 163.0, "at_other_broadenings_microohm_cm": {"0.05 eV": 167.0, "0.2 eV": 157.0, "0.4 eV": 153.0}, "notes_on_the_results": {"cautions": ["Among the checked alloys that were calculated at 100 to 200 µΩ cm, one constant did as well as this method (22%), so a small difference from another such alloy may not be real."]}}, "density_of_states": {"method": "Our sums over the same levels, in r²SCAN without spin, by our plane-wave PAW DFT code, each broadened by exp(−x²/s²) with s = 0.15 eV, and counting both spins.", "known_error": "It wasn't checked against measurements. A measured Sommerfeld coefficient is larger than the bare one, by the electrons' coupling to vibrations and spins.", "at_the_fermi_level_per_ev_and_atom": 0.53}, "run_times": ["r²SCAN ground state and Kubo–Greenwood sums in our DFT code (100 atoms): 195 s on 16 vCPUs (AMD EPYC)."]}